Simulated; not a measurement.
{"formula": "Ag2In2GeSe6", "space_group": "Cc", "property": "band gap", "method": {"name": "HSE06, without phonons or spin–orbit coupling, but for the values that name the coupling", "program": "dft", "known_error": "In our tests on 80 compounds of Cu or Ag, HSE06 missed the measured gap by 0.35 eV on average, and was usually too narrow."}, "structure": {"cell": {"a": 12.758, "b": 7.512, "c": 12.707, "beta": 109.69}, "sites": [["Ag", "4a", 0, 0.0906, 0], ["Ag", "4a", 0.2044, 0.2883, 0.6659], ["In", "4a", 0.0231, 0.4051, 0.3102], ["In", "4a", 0.3406, 0.0632, 0.0084], ["Ge", "4a", 0.2747, 0.2364, 0.2502], ["Se", "4a", 0.0135, 0.2612, 0.4942], ["Se", "4a", 0.1953, 0.0082, 0.8072], ["Se", "4a", 0.1967, 0.2666, 0.0567], ["Se", "4a", 0.2305, 0.4863, 0.3374], ["Se", "4a", 0.3941, 0.2347, 0.6217], ["Se", "4a", 0.4674, 0.2455, 0.2949]], "relaxed_in": "r²SCAN+rVV10", "starting_structure": "a measured one from the Crystallography Open Database"}, "values": {"band_gap_eV": 1.35, "gap_type": "direct", "valence_top_at": "Γ", "conduction_bottom_at": "Γ", "least_direct_gap_eV": 1.35, "band_gap_with_spin_orbit_eV": 1.34}, "measured": ["Measured: band gap 1.62 eV (100 K, optical absorption edge).", "Measured: band gap 1.55 eV (300 K, optical absorption edge).", "Measured: optical gap 1.59 eV (single crystal, 200 K).", "Measured: optical gap 1.55 eV (single crystal, 300 K, at fixed absorption level 300 cm-1, optical transmission)."], "ground_state": {"method": "r²SCAN+rVV10", "program": "dft", "energy_above_hull_meV_per_atom": 7, "band_gap_eV": 0.77, "magnetic_order": "none"}, "notes_on_the_results": {"notes": ["The gap with spin–orbit coupling is HSE06's, less the 0.01 eV that the coupling takes from the gap in r²SCAN on this structure."]}, "run_times": {"this_property": ["HSE06 single point with band energies (22 atoms, 30 k-points, bands at 4 k-points): 1.8 min on 32 vCPUs (AMD EPYC).", "r²SCAN single point (22 atoms, 18 k-points): 42 s on 4 vCPUs (AMD EPYC).", "r²SCAN single point (22 atoms, 75 k-points): 28 s on 16 vCPUs (AMD EPYC).", "r²SCAN single point with band energies, 2 runs (22 atoms, 48 k-points): 23 s (bands at 5 k-points) and 80 s (bands at 87 k-points) on 16 vCPUs (AMD EPYC).", "r²SCAN+SOC single point with band energies (22 atoms, 30 k-points, with a search for the band edges over many further k-points): 4.1 min on 16 vCPUs (AMD EPYC).", "Together these used 2.7 vCPU-hours.", "Of these, the runs added for a study of the band edges with spin–orbit coupling (methods run: r²SCAN, r²SCAN+SOC) used 1.7 vCPU-hours.", "A calculation may also rest on runs that weren't added for it."]}}